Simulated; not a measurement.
{"formula": "Rb2SrNpTe4", "space_group": "P2/m", "property": "effective masses", "method": {"name": "r²SCAN+rVV10 without spin–orbit coupling or phonons, as the bare bands' conductivity masses, averaged over each edge's carriers at 300 K", "program": "The DFT code and BoltzTraP2 26.3.1", "known_error": "We have no test on magnets or on bands as narrow as its electrons', whose masses depend strongly on the functional, and whose real carriers often hop as small polarons."}, "notes": ["A carrier's mass is the harmonic mean over directions.", "The distance to the next band is the least at one k-point, among the states within 0.1 eV of the edge.", "The moments are held in their order, which a real crystal may have lost at 300 K. Another order, even of nearly the same energy, can halve or double a heavy mass.", "Values are capped at 50 mₑ. A heavier mass is only rough, and the interpolation's noise can make it far too light.", "In reality an actinide's 5f bands are much changed by spin–orbit coupling and by correlation, which are left out, so the figures for any edge that is made of them are only a rough guide.", "The remaining notes are on the crystal's structure and ground state.", "A partly filled 5f shell has several states in r²SCAN, and a calculation can end in one that is up to 0.1 eV per atom above the lowest, with another gap and another ranking of the magnetic orders.", "The ground state's moments on neptunium are the spins alone, without the orbital moments that spin–orbit coupling brings. The real moments on neptunium, and their order, may be quite different, or they may vanish.", "r²SCAN+rVV10 can choose the wrong magnetic order, or give one to a crystal that really has none."], "caution": "Some of these results are doubtful; see the notes after them.", "structure": {"cell": {"a": 8.182, "b": 4.633, "c": 8.732, "beta": 107.2}, "sites": [["Rb", "1a", 0, 0, 0], ["Rb", "1e", 0.5, 0.5, 0], ["Sr", "1f", 0, 0.5, 0.5], ["Np", "1g", 0.5, 0, 0.5], ["Te", "2m", 0.2588, 0, 0.7069], ["Te", "2n", 0.2823, 0.5, 0.2983]], "relaxed_in": "r²SCAN+rVV10", "starting_structure": "a calculated one from the Alexandria database"}, "values": {"electron_mass_mₑ": 5.5, "electron_masses_by_direction_mₑ": {"along b": 2.1, "along a": 17, "normal to the ab plane": "over 50"}, "electron_density_of_states_mass_mₑ": 6.9, "effective_density_of_conduction_states_at_300_K_per_cm3": 4.6e+20, "distance_to_the_next_conduction_band_of_its_spin_eV": 0.0, "hole_mass_mₑ": 1.1, "hole_masses_by_direction_mₑ": {"along a": 0.42, "along b": 3.0, "normal to the ab plane": "over 50"}, "hole_density_of_states_mass_mₑ": 1.9, "effective_density_of_valence_states_at_300_K_per_cm3": 6.5e+19, "distance_to_the_next_valence_band_of_its_spin_eV": 0.13}, "ground_state": {"method": "r²SCAN+rVV10", "program": "dft", "energy_above_hull_meV_per_atom": 48, "magnetic_order": "antiferromagnetic"}, "notes_on_the_results": {"notes": ["Electrons: 2.06 mₑ along b, 16.6 along a and 250 normal to the ab plane, with a harmonic mean of 5.46. Their density-of-states mass, with all bands and valleys, is 6.94 mₑ. At the edge's own wavevector, the next band of its spin lies 0.14 eV higher. Among the states within 0.1 eV of the edge, that vertical distance falls to zero.", "Holes: 0.42 mₑ along a, 3.01 along b and 110 normal to the ab plane, with a harmonic mean of 1.10. Their density-of-states mass, with all bands and valleys, is 1.89 mₑ. At the edge's own wavevector, the next band of its spin lies 0.21 eV lower. Among the states within 0.1 eV of the edge, that vertical distance falls to about 0.13 eV.", "The gap of these bands, 0.44 eV, is well under HSE06's, 1.07, so their edges may be other states than the real ones, or have other shapes.", "The magnetic cell is twice as large as the crystal's primitive cell. That folds the bands, so the next band can be the same one, brought from another wavevector.", "The remaining notes are on the crystal's structure and ground state.", "In r²SCAN+rVV10, a gap as narrow as this crystal's is often half the real one, or less."]}, "run_times": {"this_property": ["r²SCAN+rVV10 single point with band energies, 6 runs (16 atoms, 70 k-points, spin-polarised): from 52 s (bands at 30 k-points) to 8.9 min (bands at 260 k-points) on 16 vCPUs, summing to 30 min.", "BoltzTraP2, band interpolation and Boltzmann transport (16 atoms, 16 bands, 713 irreducible k-points): 15 s on 4 vCPUs (AMD EPYC).", "Together these used 8.1 vCPU-hours."]}}